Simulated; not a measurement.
{"series": "On HfF₄(100) with one added HfF₄ unit, one Hf atom takes one HCOO after another", "what_changes": "their number", "about": "These values are gathered from the members' own records, and the series may have further members that aren't given here. A pair of members is compared in the methods that have both. The methods disagree on it if two put it in opposite orders, each by more than any stated margin, and it's otherwise too close to tell if one is within that margin. Signs are counted likewise. A percentage is null where the mean size is within the margin. Agreement between methods doesn't show that they're right.", "quantities": [{"quantity": "the energy to take up the last ligand from its acid, in eV", "methods_and_checks": ["A model of a step in thermal atomic layer etching. Materials and reagents are varied systematically, so this pair needn't be a known or workable etch. Each value is the energy of its equation's right side less the left, so a large positive one is a very unfavourable step. What isn't in square brackets is a gas. Each gas is the one written molecule, though some would condense or form dimers, as those of Al and Ga do strongly. Plane-wave PAW DFT, with no zero-point terms. Learned potentials proposed the structures, r²SCAN+rVV10 converged them, and any other method is a single point on those. RPBE has no dispersion term, so can put a state that dispersion binds, as it does a large adsorbed molecule, far too high. This sort missed our check against the temperatures at which chlorosilanes and TiCl₄ begin to etch fluoride powders, which tests only an order. Over 17 cases, the energy of an atom's whole removal from one flat face in r²SCAN+rVV10 put 28 of 38 like pairs (74%) in the measured order, where the mark was 75% and chance gives 50%. Those cases rest on seven slabs, and no other ligand or sort of surface was tested. With two or more ligands on the atom, one search alone can miss a far lower form. "], "members": [{"member": "1", "note": "[surface] + HCOOH → [Hf with 1 HCOO] + HF. It starts from a rebuilt surface, 0.09 eV below the prepared one in r²SCAN+rVV10, in which the Hf atom has 6 F as neighbours. HSE06-D3(BJ), rev-vdW-DF2 and above all RPBE put the prepared surface below the rebuilt one, which shifts their values wherever only one side is rebuilt. With 1 HCOO, 1 of the surface's own F has gone to a new site, and that state's energy includes this, on which the methods can differ much.", "r²SCAN+rVV10": -0.65, "ωB97M-V": -0.68}, {"member": "2", "note": "[Hf with 1 HCOO] + HCOOH → [Hf with 2 HCOO] + HF. It starts from a rebuilt surface, 0.09 eV below the prepared one in r²SCAN+rVV10, in which the Hf atom has 6 F as neighbours. HSE06-D3(BJ), rev-vdW-DF2 and above all RPBE put the prepared surface below the rebuilt one, which shifts their values wherever only one side is rebuilt. With 1 HCOO, 1 of the surface's own F has gone to a new site, and that state's energy includes this, on which the methods can differ much.", "r²SCAN+rVV10": -0.4, "HSE06-D3(BJ)": -0.34, "rev-vdW-DF2": -0.3, "RPBE": 0.23, "ωB97M-V": -0.52}, {"member": "3", "note": "[Hf with 2 HCOO] + HCOOH → [Hf with 3 HCOO] + HF. It starts from a rebuilt surface, 0.09 eV below the prepared one in r²SCAN+rVV10, in which the Hf atom has 6 F as neighbours. HSE06-D3(BJ), rev-vdW-DF2 and above all RPBE put the prepared surface below the rebuilt one, which shifts their values wherever only one side is rebuilt.", "r²SCAN+rVV10": -0.14, "HSE06-D3(BJ)": -0.25, "rev-vdW-DF2": -0.15, "RPBE": -0.06, "ωB97M-V": -0.17}, {"member": "4", "note": "[Hf with 3 HCOO] + HCOOH → [Hf with 4 HCOO] + HF. It starts from a rebuilt surface, 0.09 eV below the prepared one in r²SCAN+rVV10, in which the Hf atom has 6 F as neighbours. HSE06-D3(BJ), rev-vdW-DF2 and above all RPBE put the prepared surface below the rebuilt one, which shifts their values wherever only one side is rebuilt.", "r²SCAN+rVV10": 0.12, "HSE06-D3(BJ)": 0.14, "rev-vdW-DF2": 0.16, "RPBE": 0.65, "ωB97M-V": 0.09}]}, {"quantity": "the energy for the atom to leave with its ligands, in eV", "methods_and_checks": ["A model of a step in thermal atomic layer etching. Materials and reagents are varied systematically, so this pair needn't be a known or workable etch. Each value is the energy of its equation's right side less the left, so a large positive one is a very unfavourable step. What isn't in square brackets is a gas. Each gas is the one written molecule, though some would condense or form dimers, as those of Al and Ga do strongly. Plane-wave PAW DFT, with no zero-point terms. Learned potentials proposed the structures, r²SCAN+rVV10 converged them, and any other method is a single point on those. RPBE has no dispersion term, so can put a state that dispersion binds, as it does a large adsorbed molecule, far too high. This sort missed our check against the temperatures at which chlorosilanes and TiCl₄ begin to etch fluoride powders, which tests only an order. Over 17 cases, the energy of an atom's whole removal from one flat face in r²SCAN+rVV10 put 28 of 38 like pairs (74%) in the measured order, where the mark was 75% and chance gives 50%. Those cases rest on seven slabs, and no other ligand or sort of surface was tested. With two or more ligands on the atom, one search alone can miss a far lower form. "], "members": [{"member": "1", "note": "[Hf with 1 HCOO] → [vacancy] + HfF₃(HCOO). It starts from a rebuilt surface, 0.09 eV below the prepared one in r²SCAN+rVV10, in which the Hf atom has 6 F as neighbours. HSE06-D3(BJ), rev-vdW-DF2 and above all RPBE put the prepared surface below the rebuilt one, which shifts their values wherever only one side is rebuilt. With 1 HCOO, 1 of the surface's own F has gone to a new site, and that state's energy includes this, on which the methods can differ much.", "r²SCAN+rVV10": 3.04, "HSE06-D3(BJ)": 2.56, "rev-vdW-DF2": 2.15, "RPBE": 0.08, "ωB97M-V": 3.11}, {"member": "2", "note": "[Hf with 2 HCOO] → [vacancy] + HfF₂(HCOO)₂. It starts from a rebuilt surface, 0.09 eV below the prepared one in r²SCAN+rVV10, in which the Hf atom has 6 F as neighbours. HSE06-D3(BJ), rev-vdW-DF2 and above all RPBE put the prepared surface below the rebuilt one, which shifts their values wherever only one side is rebuilt.", "r²SCAN+rVV10": 3.55, "HSE06-D3(BJ)": 3.04, "rev-vdW-DF2": 2.64, "RPBE": 0.23, "ωB97M-V": 3.68}, {"member": "3", "note": "[Hf with 3 HCOO] → [vacancy] + HfF(HCOO)₃. It starts from a rebuilt surface, 0.09 eV below the prepared one in r²SCAN+rVV10, in which the Hf atom has 6 F as neighbours. HSE06-D3(BJ), rev-vdW-DF2 and above all RPBE put the prepared surface below the rebuilt one, which shifts their values wherever only one side is rebuilt.", "r²SCAN+rVV10": 3.78, "HSE06-D3(BJ)": 3.43, "rev-vdW-DF2": 2.97, "RPBE": 0.69, "ωB97M-V": 3.93}, {"member": "4", "note": "[Hf with 4 HCOO] → [vacancy] + Hf(HCOO)₄. It starts from a rebuilt surface, 0.09 eV below the prepared one in r²SCAN+rVV10, in which the Hf atom has 6 F as neighbours. HSE06-D3(BJ), rev-vdW-DF2 and above all RPBE put the prepared surface below the rebuilt one, which shifts their values wherever only one side is rebuilt.", "r²SCAN+rVV10": 3.87, "HSE06-D3(BJ)": 3.55, "rev-vdW-DF2": 3.1, "RPBE": 0.56, "ωB97M-V": 4.03}], "agreement": {"margin": 0.03, "all methods but RPBE": {"on_each_member's_sign": {"agree": 4, "disagree": 0}, "on_each_pair's_order": {"agree": 6, "disagree": 0}}, "all methods": {"on_each_member's_sign": {"agree": 4, "disagree": 0}, "on_each_pair's_order": {"agree": 5, "disagree": 1}}, "HSE06-D3(BJ) against r²SCAN+rVV10": {"on_each_member's_sign": {"agree": 4, "disagree": 0}, "on_each_pair's_order": {"agree": 6, "disagree": 0}, "mean_difference": -0.415, "mean_absolute_difference_as_percent_of_the_mean_size": 11.7, "mean_absolute_difference_in_changes_between_members_as_percent_of_their_mean_size": 25.7}, "rev-vdW-DF2 against r²SCAN+rVV10": {"on_each_member's_sign": {"agree": 4, "disagree": 0}, "on_each_pair's_order": {"agree": 6, "disagree": 0}, "mean_difference": -0.845, "mean_absolute_difference_as_percent_of_the_mean_size": 23.7, "mean_absolute_difference_in_changes_between_members_as_percent_of_their_mean_size": 18.4}, "ωB97M-V against r²SCAN+rVV10": {"on_each_member's_sign": {"agree": 4, "disagree": 0}, "on_each_pair's_order": {"agree": 6, "disagree": 0}, "mean_difference": 0.128, "mean_absolute_difference_as_percent_of_the_mean_size": 3.6, "mean_absolute_difference_in_changes_between_members_as_percent_of_their_mean_size": 10.7}, "RPBE against r²SCAN+rVV10": {"on_each_member's_sign": {"agree": 4, "disagree": 0}, "on_each_pair's_order": {"agree": 5, "disagree": 1}, "mean_difference": -3.17, "mean_absolute_difference_as_percent_of_the_mean_size": 89.0, "mean_absolute_difference_in_changes_between_members_as_percent_of_their_mean_size": 47.8}}}, {"quantity": "the energy of the whole removal from this site, in eV", "methods_and_checks": ["A model of a step in thermal atomic layer etching. Materials and reagents are varied systematically, so this pair needn't be a known or workable etch. Each value is the energy of its equation's right side less the left, so a large positive one is a very unfavourable step. What isn't in square brackets is a gas. Each gas is the one written molecule, though some would condense or form dimers, as those of Al and Ga do strongly. Plane-wave PAW DFT, with no zero-point terms. Learned potentials proposed the structures, r²SCAN+rVV10 converged them, and any other method is a single point on those. RPBE has no dispersion term, so can put a state that dispersion binds, as it does a large adsorbed molecule, far too high. This sort missed our check against the temperatures at which chlorosilanes and TiCl₄ begin to etch fluoride powders, which tests only an order. Over 17 cases, the energy of an atom's whole removal from one flat face in r²SCAN+rVV10 put 28 of 38 like pairs (74%) in the measured order, where the mark was 75% and chance gives 50%. Those cases rest on seven slabs, and no other ligand or sort of surface was tested. With two or more ligands on the atom, one search alone can miss a far lower form. "], "members": [{"member": "1", "note": "[surface] + HCOOH → [vacancy] + HfF₃(HCOO) + HF. It starts from a rebuilt surface, 0.09 eV below the prepared one in r²SCAN+rVV10, in which the Hf atom has 6 F as neighbours. HSE06-D3(BJ), rev-vdW-DF2 and above all RPBE put the prepared surface below the rebuilt one, which shifts their values wherever only one side is rebuilt.", "r²SCAN+rVV10": 2.39, "HSE06-D3(BJ)": 1.81, "rev-vdW-DF2": 1.52, "ωB97M-V": 2.42}, {"member": "2", "note": "[surface] + 2 HCOOH → [vacancy] + HfF₂(HCOO)₂ + 2 HF. It starts from a rebuilt surface, 0.09 eV below the prepared one in r²SCAN+rVV10, in which the Hf atom has 6 F as neighbours. HSE06-D3(BJ), rev-vdW-DF2 and above all RPBE put the prepared surface below the rebuilt one, which shifts their values wherever only one side is rebuilt.", "r²SCAN+rVV10": 2.5, "HSE06-D3(BJ)": 1.94, "rev-vdW-DF2": 1.71, "RPBE": 0.0, "ωB97M-V": 2.49}, {"member": "3", "note": "[surface] + 3 HCOOH → [vacancy] + HfF(HCOO)₃ + 3 HF. It starts from a rebuilt surface, 0.09 eV below the prepared one in r²SCAN+rVV10, in which the Hf atom has 6 F as neighbours. HSE06-D3(BJ), rev-vdW-DF2 and above all RPBE put the prepared surface below the rebuilt one, which shifts their values wherever only one side is rebuilt.", "r²SCAN+rVV10": 2.59, "HSE06-D3(BJ)": 2.08, "rev-vdW-DF2": 1.89, "RPBE": 0.4, "ωB97M-V": 2.56}, {"member": "4", "note": "[surface] + 4 HCOOH → [vacancy] + Hf(HCOO)₄ + 4 HF. It starts from a rebuilt surface, 0.09 eV below the prepared one in r²SCAN+rVV10, in which the Hf atom has 6 F as neighbours. HSE06-D3(BJ), rev-vdW-DF2 and above all RPBE put the prepared surface below the rebuilt one, which shifts their values wherever only one side is rebuilt.", "r²SCAN+rVV10": 2.8, "HSE06-D3(BJ)": 2.34, "rev-vdW-DF2": 2.18, "ωB97M-V": 2.75}]}, {"quantity": "the energy of the whole removal from the bulk crystal, in eV", "methods_and_checks": ["A model of a step in thermal atomic layer etching. Materials and reagents are varied systematically, so this pair needn't be a known or workable etch. Each value is the energy of its equation's right side less the left, so a large positive one is a very unfavourable step. What isn't in square brackets is a gas. Each gas is the one written molecule, though some would condense or form dimers, as those of Al and Ga do strongly. Plane-wave PAW DFT, with no zero-point terms. Learned potentials proposed the structures, r²SCAN+rVV10 converged them, and any other method is a single point on those. RPBE has no dispersion term, so can put a state that dispersion binds, as it does a large adsorbed molecule, far too high. This sort missed our check against the temperatures at which chlorosilanes and TiCl₄ begin to etch fluoride powders, which tests only an order. Over 17 cases, the energy of an atom's whole removal from one flat face in r²SCAN+rVV10 put 28 of 38 like pairs (74%) in the measured order, where the mark was 75% and chance gives 50%. Those cases rest on seven slabs, and no other ligand or sort of surface was tested. With two or more ligands on the atom, one search alone can miss a far lower form. "], "members": [{"member": "1", "note": "[Hf's share of the crystal] + HCOOH → HfF₃(HCOO) + HF.", "r²SCAN+rVV10": 2.91, "HSE06-D3(BJ)": 2.58, "rev-vdW-DF2": 2.23, "RPBE": 0.89, "ωB97M-V": 2.93}, {"member": "2", "note": "[Hf's share of the crystal] + 2 HCOOH → HfF₂(HCOO)₂ + 2 HF.", "r²SCAN+rVV10": 3.01, "HSE06-D3(BJ)": 2.72, "rev-vdW-DF2": 2.42, "RPBE": 1.27, "ωB97M-V": 2.99}, {"member": "3", "note": "[Hf's share of the crystal] + 3 HCOOH → HfF(HCOO)₃ + 3 HF.", "r²SCAN+rVV10": 3.1, "HSE06-D3(BJ)": 2.86, "rev-vdW-DF2": 2.6, "RPBE": 1.67, "ωB97M-V": 3.07}, {"member": "4", "note": "[Hf's share of the crystal] + 4 HCOOH → Hf(HCOO)₄ + 4 HF.", "r²SCAN+rVV10": 3.32, "HSE06-D3(BJ)": 3.12, "rev-vdW-DF2": 2.89, "RPBE": 2.19, "ωB97M-V": 3.25}], "agreement": {"margin": 0.03, "all methods but RPBE": {"on_each_member's_sign": {"agree": 4, "disagree": 0}, "on_each_pair's_order": {"agree": 6, "disagree": 0}}, "all methods": {"on_each_member's_sign": {"agree": 4, "disagree": 0}, "on_each_pair's_order": {"agree": 6, "disagree": 0}}, "HSE06-D3(BJ) against r²SCAN+rVV10": {"on_each_member's_sign": {"agree": 4, "disagree": 0}, "on_each_pair's_order": {"agree": 6, "disagree": 0}, "mean_difference": -0.265, "mean_absolute_difference_as_percent_of_the_mean_size": 8.6, "mean_absolute_difference_in_changes_between_members_as_percent_of_their_mean_size": 33.3}, "rev-vdW-DF2 against r²SCAN+rVV10": {"on_each_member's_sign": {"agree": 4, "disagree": 0}, "on_each_pair's_order": {"agree": 6, "disagree": 0}, "mean_difference": -0.55, "mean_absolute_difference_as_percent_of_the_mean_size": 17.8, "mean_absolute_difference_in_changes_between_members_as_percent_of_their_mean_size": 63.6}, "ωB97M-V against r²SCAN+rVV10": {"on_each_member's_sign": {"agree": 4, "disagree": 0}, "on_each_pair's_order": {"agree": 6, "disagree": 0}, "mean_difference": -0.025, "mean_absolute_difference_as_percent_of_the_mean_size": 1.1, "mean_absolute_difference_in_changes_between_members_as_percent_of_their_mean_size": 21.2}, "RPBE against r²SCAN+rVV10": {"on_each_member's_sign": {"agree": 4, "disagree": 0}, "on_each_pair's_order": {"agree": 6, "disagree": 0}, "mean_difference": -1.58, "mean_absolute_difference_as_percent_of_the_mean_size": 51.2, "mean_absolute_difference_in_changes_between_members_as_percent_of_their_mean_size": 225.8}}}]}